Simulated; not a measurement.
{"material": "amorphous SiO₂/largely crystalline HfO₂ with an oxide layer of 75% B and 25% Zr", "family": "dipole layers between amorphous silica and largely crystalline hafnia", "design": {"dopant": "B", "codopant": "Zr", "share": 25}, "added_cations_1e14_per_cm2": {"B": 5.44, "Zr": 1.81}, "method": "Learned potentials made this structure. NEP89 quenched the two films, and PET-MAD relaxed them, and then, with every mass set to 25 u, melted the middle of the stack at 5000 K, held it at 3200 K for 4.5 ps, cooled it to 1400 K in 9 ps and then to 100 K, and relaxed it. r²SCAN at 500 eV (PAW, Γ point, dipole correction) then relaxed it for up to 12 steps, towards 0.12 eV/Å. Atoms tagged 0 stayed where the potentials put them, and those tagged 2 moved as one body. The undoped stacks' and crystalline oxides' values were calculated beforehand in the DFT code, with the same PAW files. A threshold shift is the vacuum step of a blank, which is the same stack with a layer of HfO₂, less this stack's.", "check_against_measurements": "This method missed its check: for six elements, differences between mean shifts were 0.32 V off, where 0.25 was allowed and predicting no change gives 0.44. That supports a large change's direction, and not its size. The other quantities are unchecked. No measured shift was compared for B. No measured shift was compared for Zr.", "limits": "There is no silicon channel, gate metal or fixed charge, and the layer was put at the interface by hand. The potentials have no explicit long-range electrostatics. PET-MAD's energies favour large dipoles more than r²SCAN's do, so it probably exaggerates differences between layers. The slab's free faces can set its gap. The melt's height is fixed by an assumed volume for each oxide, which the added thickness mostly repeats.", "note": "This is one small glass. Its step scatters from glass to glass by 0.6 to 1.2 V, depending on the layer, so only the mean of many is a prediction. A state's shares are as the DFT code divides it among the atoms, and another division would give other shares.", "zero_of_the_shifts": "The blank only adds HfO₂ to HfO₂, which should shift nothing, yet its vacuum step lies 0.26 ± 0.05 V from that of the stack with no layer, for an unknown cause. So the zero of these shifts is unsure by about that much, and those from the blank were mostly more negative than the measured ones. This layer's mean shift is negative from the blank and positive from the stack with no layer, so the calculation doesn't show which way it moves a threshold.", "threshold_shift_of_all_cells_V": {"mean": -0.006, "standard_error": 0.083, "cells": 126, "mean_from_the_stack_with_no_layer": 0.252}, "r2SCAN": {"vacuum_step_hafnia_less_silica_eV": 0.031, "slab_gap_eV": 3.511, "highest_filled_state_shares": {"O": 0.93, "Si": 0.0, "Hf": 0.03, "Zr": 0.0, "B": 0.04}, "lowest_empty_state_shares": {"O": 0.62, "Si": 0.26, "Hf": 0.01, "Zr": 0.09, "B": 0.02}, "threshold_shift_V": -0.947, "largest_force_left_eV_per_angstrom": 0.104, "dopants": {"B": {"effective_coordination_number": 2.94, "oxygen_bond_angstrom": 1.369, "share_of_its_oxygens_on_Si": 0.38, "share_of_its_oxygens_on_Hf": 0.38}, "Zr": {"effective_coordination_number": 4.56, "oxygen_bond_angstrom": 2.052, "share_of_its_oxygens_on_Si": 0.3, "share_of_its_oxygens_on_Hf": 0.6}}, "Si_O_Si_bridges": 43, "oxygens_on_one_Si": 9, "O_O_bonds": 0}, "structure_from_the_learned_potentials": {"cell_angstrom": [10.5, 10.5, 29.0], "elements": "O O O O O O O O O O Si O O Si O Si O Si Si Si O O Si O Si Si O O O O O O O O O Si Si Si Si O O O O Si Si Si Si O O O O O O Si O Si Si Si O Si Si O O O Si O O O O O O O O O Hf O O Hf O O O O Hf Hf O Hf Hf O O O O O O O Hf Hf Hf O O O Hf O O O O Hf O O O O O Hf Hf O O O O Hf O O O Hf Hf O O Hf Hf O O O Hf O Hf O O Hf Hf O Hf O Hf O O O O Zr O O Zr B O O O B O O B O O B B B O O O", "tags": "111111010110011001101100110001111110100000001100101011010100010101000000212212122222111121121111122112211112221212222211212122112222211111212211111111111111111111111", "positions_angstrom": [[1.289, 5.446, 10.303], [2.069, 6.259, 12.581], [9.446, 10.016, 10.958], [1.343, 0.318, 9.872], [9.192, 6.596, 10.905], [7.961, 5.445, 12.92], [4.453, 9.65, 6.85], [8.994, 2.831, 12.86], [8.537, 1.467, 6.402], [7.528, 8.461, 12.077], [2.652, 5.374, 11.331], [7.376, 3.233, 5.089], [0.946, 4.693, 7.091], [3.615, 2.508, 12.452], [5.761, 0.1, 10.637], [6.876, 3.673, 9.012], [5.668, 2.308, 6.614], [5.9, 0.503, 12.206], [1.686, 1.845, 10.248], [7.638, 4.477, 6.13], [7.169, 4.723, 10.267], [6.995, 2.12, 9.489], [7.037, 1.801, 5.874], [3.736, 7.984, 8.909], [10.267, 3.38, 12.084], [10.338, 10.252, 9.627], [4.227, 7.091, 6.503], [0.634, 2.072, 6.682], [2.06, 8.692, 6.984], [9.289, 9.404, 13.634], [3.321, 4.046, 11.98], [3.798, 5.853, 10.328], [7.509, 0.535, 12.514], [8.334, 2.095, 15.0], [9.531, 4.284, 10.874], [10.15, 5.696, 7.114], [10.287, 10.232, 14.663], [1.544, 3.213, 7.42], [5.978, 0.838, 9.261], [6.539, 0.26, 5.497], [0.088, 8.867, 8.816], [5.784, 6.479, 8.479], [7.687, 3.846, 7.628], [4.573, 2.698, 7.74], [5.945, 8.218, 12.373], [4.744, 6.975, 9.667], [0.469, 8.68, 7.234], [9.09, 5.178, 5.989], [5.748, 7.12, 13.537], [5.279, 3.87, 8.654], [5.302, 9.639, 12.874], [10.352, 9.984, 6.458], [3.03, 1.737, 11.134], [8.502, 9.737, 12.268], [9.738, 0.863, 8.589], [10.224, 5.658, 10.064], [5.798, 6.813, 6.872], [8.186, 5.353, 11.375], [4.536, 1.378, 8.696], [9.944, 0.983, 6.988], [3.575, 8.362, 7.32], [4.507, 5.181, 17.966], [6.461, 5.6, 6.043], [0.552, 2.262, 11.312], [6.073, 9.755, 6.713], [5.155, 1.904, 12.536], [9.519, 5.755, 8.608], [6.605, 8.215, 6.561], [3.15, 3.108, 7.079], [6.627, 10.364, 8.129], [1.504, 2.949, 9.008], [10.481, 7.232, 6.717], [4.612, 1.324, 22.094], [8.118, 5.0, 18.121], [1.11, 8.046, 23.484], [1.107, 9.3, 21.9], [6.002, 9.836, 17.083], [6.358, 5.461, 22.383], [6.599, 5.947, 15.423], [1.112, 6.574, 22.096], [6.358, 4.086, 23.853], [8.106, 9.302, 21.901], [9.859, 5.463, 22.383], [4.611, 2.794, 23.485], [6.372, 5.202, 20.331], [1.298, 3.883, 19.739], [9.82, 0.863, 18.097], [6.382, 0.068, 20.245], [8.109, 6.577, 22.093], [0.912, 7.653, 18.493], [4.489, 0.571, 18.561], [1.112, 4.048, 21.904], [1.198, 5.154, 18.214], [9.047, 4.266, 15.546], [2.85, 6.657, 18.292], [1.233, 9.183, 19.829], [2.678, 1.288, 18.238], [2.861, 1.646, 23.911], [2.859, 4.087, 23.862], [4.171, 3.724, 15.363], [7.878, 3.865, 19.727], [9.854, 1.648, 23.911], [2.861, 6.898, 23.911], [9.876, 4.784, 20.126], [6.314, 2.645, 16.96], [5.616, 4.352, 16.488], [8.386, 2.061, 19.01], [6.359, 9.338, 23.859], [8.11, 1.329, 22.085], [4.609, 6.576, 22.092], [2.711, 0.033, 20.228], [9.857, 0.212, 22.384], [4.68, 4.195, 19.815], [6.358, 6.895, 23.91], [9.859, 6.897, 23.909], [4.615, 9.301, 21.898], [4.606, 4.049, 21.902], [2.859, 0.212, 22.383], [2.99, 7.979, 19.867], [0.817, 2.073, 18.993], [1.108, 1.324, 22.1], [4.648, 9.265, 19.688], [4.611, 8.046, 23.483], [9.972, 10.263, 20.147], [2.86, 9.339, 23.852], [8.109, 2.796, 23.48], [6.505, 1.067, 18.304], [6.219, 8.058, 19.757], [8.109, 4.053, 21.898], [6.364, 1.645, 23.908], [8.108, 8.046, 23.484], [9.858, 4.089, 23.855], [6.362, 0.209, 22.383], [3.138, 2.916, 19.332], [2.87, 5.29, 20.239], [9.783, 6.104, 18.378], [7.922, 8.999, 19.836], [6.044, 2.786, 19.549], [1.109, 2.797, 23.488], [5.382, 8.01, 15.692], [2.86, 5.459, 22.388], [9.854, 9.339, 23.856], [1.282, 10.163, 17.946], [10.276, 1.201, 13.939], [1.155, 9.389, 14.745], [0.836, 8.374, 16.459], [9.823, 10.206, 16.218], [2.991, 2.242, 13.927], [8.794, 5.983, 14.831], [3.339, 2.617, 15.24], [9.143, 7.48, 19.581], [0.081, 6.398, 13.962], [0.698, 4.37, 12.924], [5.876, 7.061, 14.911], [9.653, 7.039, 16.436], [5.44, 7.653, 10.945], [5.272, 8.746, 16.878], [9.813, 2.445, 16.841], [2.33, 7.151, 16.431], [9.053, 2.915, 15.884], [9.143, 1.975, 13.92], [0.95, 5.734, 13.205], [2.89, 1.95, 16.34], [8.146, 10.201, 18.252], [4.335, 8.284, 17.811]]}, "structure_after_r2SCAN": {"cell_angstrom": [10.5, 10.5, 29.0], "elements": "O O O O O O O O O O Si O O Si O Si O Si Si Si O O Si O Si Si O O O O O O O O O Si Si Si Si O O O O Si Si Si Si O O O O O O Si O Si Si Si O Si Si O O O Si O O O O O O O O O Hf O O Hf O O O O Hf Hf O Hf Hf O O O O O O O Hf Hf Hf O O O Hf O O O O Hf O O O O O Hf Hf O O O O Hf O O O Hf Hf O O Hf Hf O O O Hf O Hf O O Hf Hf O Hf O Hf O O O O Zr O O Zr B O O O B O O B O O B B B O O O", "tags": "111111010110011001101100110001111110100000001100101011010100010101000000212212122222111121121111122112211112221212222211212122112222211111212211111111111111111111111", "positions_angstrom": [[1.3, 5.516, 10.277], [2.043, 6.265, 12.588], [9.396, 10.018, 10.911], [1.33, 0.318, 9.883], [9.185, 6.641, 10.871], [7.879, 5.491, 12.844], [4.453, 9.65, 6.85], [8.905, 2.87, 12.742], [8.537, 1.467, 6.402], [7.49, 8.474, 12.071], [2.643, 5.401, 11.339], [7.376, 3.233, 5.089], [0.946, 4.693, 7.091], [3.602, 2.518, 12.425], [5.768, 0.111, 10.637], [6.876, 3.673, 9.012], [5.668, 2.308, 6.614], [5.889, 0.53, 12.206], [1.671, 1.848, 10.252], [7.638, 4.477, 6.13], [7.171, 4.743, 10.227], [6.996, 2.121, 9.479], [7.037, 1.801, 5.874], [3.736, 7.984, 8.909], [10.238, 3.399, 12.062], [10.332, 10.252, 9.624], [4.227, 7.091, 6.503], [0.634, 2.072, 6.682], [2.06, 8.692, 6.984], [9.312, 9.393, 13.545], [3.291, 4.052, 11.952], [3.817, 5.877, 10.362], [7.502, 0.549, 12.497], [8.159, 2.124, 14.853], [9.542, 4.331, 10.842], [10.15, 5.696, 7.114], [10.23, 10.284, 14.588], [1.544, 3.213, 7.42], [5.978, 0.838, 9.261], [6.539, 0.26, 5.497], [0.088, 8.867, 8.816], [5.784, 6.479, 8.479], [7.687, 3.846, 7.628], [4.573, 2.698, 7.74], [5.901, 8.252, 12.332], [4.745, 6.984, 9.662], [0.469, 8.68, 7.234], [9.09, 5.178, 5.989], [5.64, 7.097, 13.415], [5.279, 3.87, 8.654], [5.276, 9.669, 12.861], [10.352, 9.984, 6.458], [3.027, 1.744, 11.106], [8.474, 9.74, 12.231], [9.738, 0.863, 8.589], [10.231, 5.697, 10.061], [5.798, 6.813, 6.872], [8.177, 5.394, 11.323], [4.536, 1.378, 8.696], [9.944, 0.983, 6.988], [3.575, 8.362, 7.32], [4.326, 5.124, 17.817], [6.461, 5.6, 6.043], [0.533, 2.284, 11.296], [6.073, 9.755, 6.713], [5.151, 1.939, 12.504], [9.519, 5.755, 8.608], [6.605, 8.215, 6.561], [3.15, 3.108, 7.079], [6.627, 10.364, 8.129], [1.504, 2.949, 9.008], [10.481, 7.232, 6.717], [4.39, 1.252, 21.917], [7.877, 4.964, 17.934], [0.888, 7.974, 23.307], [0.885, 9.227, 21.723], [5.767, 9.777, 16.898], [6.136, 5.389, 22.206], [6.492, 5.968, 15.318], [0.89, 6.502, 21.919], [6.136, 4.014, 23.676], [7.884, 9.229, 21.724], [9.637, 5.391, 22.206], [4.389, 2.722, 23.308], [6.15, 5.135, 20.153], [1.082, 3.82, 19.573], [9.604, 0.818, 17.964], [6.175, 0.008, 20.064], [7.887, 6.505, 21.916], [0.731, 7.576, 18.333], [4.284, 0.515, 18.402], [0.89, 3.976, 21.727], [0.976, 5.084, 18.044], [8.915, 4.271, 15.424], [2.66, 6.578, 18.16], [1.028, 9.114, 19.664], [2.481, 1.233, 18.109], [2.639, 1.574, 23.734], [2.637, 4.015, 23.685], [4.121, 3.728, 15.257], [7.654, 3.817, 19.555], [9.632, 1.576, 23.734], [2.639, 6.826, 23.734], [9.645, 4.728, 19.942], [6.188, 2.602, 16.779], [5.554, 4.358, 16.412], [8.166, 2.01, 18.847], [6.137, 9.266, 23.682], [7.888, 1.257, 21.908], [4.387, 6.504, 21.915], [2.494, -0.026, 20.06], [9.635, 0.14, 22.207], [4.463, 4.122, 19.658], [6.136, 6.823, 23.733], [9.637, 6.825, 23.732], [4.393, 9.228, 21.722], [4.384, 3.977, 21.725], [2.637, 0.14, 22.206], [2.785, 7.922, 19.718], [0.609, 2.01, 18.845], [0.886, 1.252, 21.923], [4.453, 9.205, 19.526], [4.389, 7.973, 23.306], [9.76, 10.208, 19.962], [2.638, 9.266, 23.675], [7.887, 2.724, 23.303], [6.291, 1.008, 18.111], [6.024, 8.008, 19.563], [7.887, 3.981, 21.721], [6.142, 1.572, 23.731], [7.886, 7.974, 23.308], [9.636, 4.017, 23.678], [6.14, 0.137, 22.206], [2.914, 2.846, 19.22], [2.65, 5.239, 20.051], [9.579, 6.053, 18.23], [7.72, 8.955, 19.659], [5.821, 2.731, 19.346], [0.887, 2.725, 23.311], [5.124, 7.932, 15.545], [2.638, 5.387, 22.211], [9.632, 9.267, 23.679], [1.108, 10.09, 17.791], [10.153, 1.249, 13.859], [1.127, 9.502, 14.703], [0.722, 8.343, 16.326], [9.652, 10.201, 16.088], [2.94, 2.221, 13.864], [8.683, 6.003, 14.752], [3.27, 2.637, 15.172], [8.962, 7.443, 19.425], [0.001, 6.431, 13.891], [0.659, 4.384, 12.908], [5.718, 7.025, 14.794], [9.488, 7.042, 16.327], [5.449, 7.734, 10.876], [5.032, 8.684, 16.724], [9.626, 2.43, 16.719], [2.152, 7.07, 16.277], [8.881, 2.917, 15.765], [9.0, 1.998, 13.803], [0.9, 5.753, 13.19], [2.774, 2.002, 16.265], [7.925, 10.15, 18.062], [4.118, 8.216, 17.666]]}, "run_times": ["melt and quench of 2 cells with the learned potential PET-MAD, 64 runs (165 atoms): 2,003 to 8,393 s each on 4 vCPUs (AMD EPYC, Intel Xeon).", "r²SCAN relaxation, 128 runs (165 atoms): 113 to 844 s each on 16 vCPUs (AMD EPYC, Intel Xeon).", "HSE06 single point, 4 runs (165 atoms): 447 to 680 s each on 16 vCPUs (AMD EPYC, Intel Xeon)."]}